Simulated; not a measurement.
{"material": "amorphous SiO₂/largely crystalline HfO₂ with an oxide layer of 50% Gd and 50% Yb", "family": "dipole layers between amorphous silica and largely crystalline hafnia", "design": {"dopant": "Gd", "codopant": "Yb", "share": 50}, "added_cations_1e14_per_cm2": {"Gd": 3.63, "Yb": 3.63}, "method": "Learned potentials made this structure. NEP89 quenched the two films, and PET-MAD relaxed them, and then, with every mass set to 25 u, melted the middle of the stack at 5000 K, held it at 3200 K for 4.5 ps, cooled it to 1400 K in 9 ps and then to 100 K, and relaxed it. r²SCAN in VASP at 420 eV (PAW, Γ point, dipole correction) then relaxed it for up to 12 steps, towards 0.12 eV/Å. Atoms tagged 0 stayed where the potentials put them, and those tagged 2 moved as one body. A threshold shift is the vacuum step of a blank, which is the same stack with a layer of HfO₂, less this stack's. The learned potential is poor for open 4f shells, so it melted Y in place of Gd, and only the DFT relaxation tells the two apart. There Gd is trivalent, with its 4f electrons held in the core, so their levels are left out of the gap. The learned potential is poor for open 4f shells, so it melted Lu in place of Yb, and only the DFT relaxation tells the two apart. There Yb is trivalent, with its 4f electrons held in the core, so their levels are left out of the gap. Our DFT code has no PAW file of Eu, Gd or Yb with 4f in the core, so VASP calculated these cells. The undoped ones are our DFT code's.", "check_against_measurements": "This method missed its check: for six elements, differences between mean shifts were 0.32 V off, where 0.25 was allowed and predicting no change gives 0.44. That supports a large change's direction, and not its size. The other quantities are unchecked. Measured with Gd alone, in other stacks: about −0.35 V from a cap of unknown dose, though +0.11 V without the gate's silicon overlayer (Caraveo-Frescas et al., Applied Physics Letters, 2012). No measured shift was compared for Yb.", "limits": "There is no silicon channel, gate metal or fixed charge, and the layer was put at the interface by hand. The potentials have no explicit long-range electrostatics. PET-MAD's energies favour large dipoles more than r²SCAN's do, so it probably exaggerates differences between layers. The slab's free faces can set its gap. The melt's height is fixed by an assumed volume for each oxide, which the added thickness mostly repeats.", "note": "This is one small glass. Its step scatters from glass to glass by 0.6 to 1.2 V, depending on the layer, so only the mean of many is a prediction. A state's shares are of its weight inside VASP's PAW spheres, and another division would give other shares.", "zero_of_the_shifts": "The blank only adds HfO₂ to HfO₂, which should shift nothing, yet its vacuum step lies 0.26 ± 0.05 V from that of the stack with no layer, for an unknown cause. So the zero of these shifts is unsure by about that much, and those from the blank were mostly more negative than the measured ones.", "threshold_shift_of_all_cells_V": {"mean": -0.424, "standard_error": 0.083, "cells": 128, "mean_from_the_stack_with_no_layer": -0.159}, "r2SCAN": {"vacuum_step_hafnia_less_silica_eV": -0.301, "slab_gap_eV": 3.923, "highest_filled_state_shares": {"O": 0.95, "Si": 0.0, "Hf": 0.05, "Gd": 0.0, "Yb": 0.0}, "lowest_empty_state_shares": {"O": 0.27, "Si": 0.03, "Hf": 0.21, "Gd": 0.26, "Yb": 0.22}, "threshold_shift_V": -1.56, "largest_force_left_eV_per_angstrom": 0.15, "dopants": {"Gd": {"effective_coordination_number": 5.45, "oxygen_bond_angstrom": 2.292, "share_of_its_oxygens_on_Si": 0.57, "share_of_its_oxygens_on_Hf": 0.48}, "Yb": {"effective_coordination_number": 5.69, "oxygen_bond_angstrom": 2.219, "share_of_its_oxygens_on_Si": 0.75, "share_of_its_oxygens_on_Hf": 0.3}}, "Si_O_Si_bridges": 39, "oxygens_on_one_Si": 18, "O_O_bonds": 0}, "structure_from_the_learned_potentials": {"cell_angstrom": [10.5, 10.5, 29.0], "elements": "O O O O Si O Si O O O O O Si O O Si Si Si O Si Si O O O Si O Si O O Si O O O Si O O O O O Si Si O O Si O O O O O Si Si O O O O O O Si Si O Si O O O Si Si O O Si O O Si O Hf Hf O O O O O O O O O O O O Hf O O Hf Hf O O O Hf Hf O O Hf O Hf Hf O Hf Hf Hf Hf O O Hf O Hf O O O O O O O O O O Hf O O O O Hf Hf Hf Hf O O O O Hf O Hf O O Hf O O O Gd O Yb Yb O O O O O O O O O O Gd Gd Yb Yb Gd", "tags": "01001111001000010100011011110001001000001110110010001011111100011010110121211222221112211222122211121112112111222212111121112122211212222221211111111111111111111111", "positions_angstrom": [[7.958, 3.794, 7.591], [6.164, 8.649, 10.042], [5.118, 6.359, 5.291], [9.864, 5.05, 6.04], [2.896, 9.72, 9.5], [0.865, 2.772, 9.778], [3.228, 4.968, 10.731], [6.702, 10.461, 11.925], [9.252, 0.925, 7.742], [0.346, 1.408, 5.609], [6.849, 7.822, 12.58], [6.62, 9.999, 7.605], [1.799, 3.466, 8.553], [5.679, 4.941, 7.379], [5.818, 0.955, 5.432], [7.478, 9.405, 15.713], [1.825, 1.175, 6.287], [6.117, 8.914, 11.66], [1.164, 7.209, 6.498], [4.845, 2.131, 5.982], [5.746, 4.946, 5.747], [6.404, 3.563, 9.666], [4.799, 5.066, 11.039], [1.703, 10.051, 6.292], [1.08, 1.208, 10.343], [1.211, 7.18, 12.473], [8.528, 5.607, 11.572], [5.482, 2.653, 12.081], [5.318, 7.782, 7.62], [0.31, 5.913, 7.072], [3.46, 8.271, 5.946], [2.448, 4.555, 12.102], [8.858, 8.914, 8.771], [5.643, 9.071, 8.554], [2.59, 8.865, 10.84], [2.117, 8.838, 8.371], [7.311, 4.863, 5.282], [4.976, 3.59, 5.23], [1.847, 2.175, 7.575], [2.095, 8.552, 6.772], [9.433, 7.494, 9.37], [9.28, 9.922, 12.263], [8.375, 1.809, 12.83], [9.296, 1.217, 6.113], [9.634, 4.562, 11.103], [3.072, 3.939, 9.444], [4.357, 10.012, 8.872], [9.771, 6.56, 8.097], [8.405, 6.782, 10.439], [6.4, 3.652, 8.063], [5.002, 7.804, 6.02], [8.697, 2.614, 5.536], [0.28, 7.761, 10.189], [8.28, 0.032, 5.563], [8.314, 0.779, 10.173], [2.355, 4.313, 15.476], [2.564, 6.368, 10.271], [9.198, 0.001, 9.051], [2.299, 9.465, 14.891], [4.441, 5.84, 14.305], [6.719, 10.214, 5.967], [3.318, 1.574, 5.709], [5.481, 2.404, 7.492], [0.197, 0.068, 9.651], [8.221, 0.544, 11.787], [8.514, 4.124, 6.094], [2.566, 0.751, 9.943], [6.064, 8.851, 5.343], [5.926, 3.892, 11.186], [8.932, 5.968, 13.146], [1.253, 4.799, 7.804], [1.67, 7.533, 10.968], [6.31, 2.528, 21.946], [0.737, 7.835, 17.195], [7.775, 2.526, 23.339], [10.471, 3.156, 13.988], [9.818, 4.356, 20.065], [1.057, 6.029, 21.949], [1.057, 9.533, 21.946], [1.06, 2.532, 21.956], [9.033, 9.542, 21.748], [3.821, 7.782, 23.705], [7.91, 0.56, 19.76], [4.722, 10.222, 17.712], [1.833, 9.584, 16.472], [6.627, 4.274, 23.768], [3.784, 9.543, 21.749], [3.912, 1.132, 16.473], [3.185, 8.116, 14.695], [3.819, 4.28, 23.715], [5.197, 7.777, 22.239], [7.78, 6.025, 23.337], [4.722, 9.172, 12.47], [1.382, 7.781, 23.758], [9.035, 2.529, 21.756], [5.191, 0.779, 22.238], [8.104, 5.902, 16.493], [0.183, 1.304, 15.839], [7.45, 10.135, 17.16], [10.441, 0.782, 22.241], [10.426, 2.578, 17.987], [0.836, 0.659, 17.892], [9.02, 9.394, 19.65], [6.632, 7.776, 23.764], [8.967, 6.28, 19.641], [3.926, 9.682, 19.584], [7.78, 9.53, 23.335], [9.219, 2.46, 19.615], [10.398, 0.802, 19.952], [10.306, 7.735, 20.133], [2.529, 6.029, 23.335], [6.307, 9.528, 21.949], [2.528, 2.53, 23.343], [9.067, 4.28, 23.712], [6.136, 9.875, 14.861], [1.375, 0.778, 23.767], [1.037, 9.604, 13.902], [6.764, 4.635, 15.458], [4.62, 7.831, 19.954], [5.068, 4.418, 20.079], [9.066, 0.778, 23.713], [7.484, 2.685, 18.611], [10.161, 9.461, 17.942], [4.558, 4.336, 15.537], [6.624, 0.779, 23.764], [7.776, 7.89, 19.585], [3.817, 0.782, 23.711], [1.379, 4.282, 23.77], [10.444, 7.781, 22.236], [6.438, 0.82, 18.453], [0.614, 3.23, 16.051], [10.443, 4.278, 22.244], [9.398, 4.484, 15.856], [9.034, 6.031, 21.752], [9.071, 7.782, 23.705], [3.787, 6.026, 21.752], [2.528, 9.533, 23.333], [3.784, 2.534, 21.757], [5.192, 4.275, 22.243], [2.298, 2.0, 17.06], [6.308, 6.024, 21.953], [5.967, 4.022, 18.453], [7.446, 5.421, 18.296], [3.333, 0.231, 14.682], [4.598, 5.082, 17.407], [3.584, 6.071, 19.454], [7.188, 4.678, 11.939], [5.358, 7.862, 14.178], [0.634, 3.544, 12.0], [2.228, 10.372, 19.047], [4.723, 2.377, 14.997], [2.135, 6.985, 18.182], [5.197, 0.632, 20.079], [7.298, 7.7, 15.749], [0.825, 1.423, 11.915], [5.232, 2.318, 17.557], [0.515, 7.17, 15.301], [8.863, 9.643, 14.91], [9.633, 6.62, 17.687], [9.804, 8.101, 13.532], [5.086, 0.857, 13.314], [10.214, 0.799, 13.847], [8.337, 3.914, 13.953], [2.222, 6.171, 14.164]]}, "structure_after_r2SCAN": {"cell_angstrom": [10.5, 10.5, 29.0], "elements": "O O O O Si O Si O O O O O Si O O Si Si Si O Si Si O O O Si O Si O O Si O O O Si O O O O O Si Si O O Si O O O O O Si Si O O O O O O Si Si O Si O O O Si Si O O Si O O Si O Hf Hf O O O O O O O O O O O O Hf O O Hf Hf O O O Hf Hf O O Hf O Hf Hf O Hf Hf Hf Hf O O Hf O Hf O O O O O O O O O O Hf O O O O Hf Hf Hf Hf O O O O Hf O Hf O O Hf O O O Gd O Yb Yb O O O O O O O O O O Gd Gd Yb Yb Gd", "tags": "01001111001000010100011011110001001000001110110010001011111100011010110121211222221112211222122211121112112111222212111121112122211212222221211111111111111111111111", "positions_angstrom": [[7.958, 3.794, 7.591], [6.21, 8.63, 10.007], [5.118, 6.359, 5.291], [9.864, 5.05, 6.04], [2.896, 9.721, 9.502], [0.87, 2.79, 9.768], [3.242, 5.008, 10.652], [6.656, 10.512, 11.818], [9.252, 0.925, 7.742], [0.346, 1.408, 5.609], [7.005, 7.939, 12.585], [6.62, 9.999, 7.605], [1.799, 3.466, 8.553], [5.679, 4.941, 7.379], [5.818, 0.955, 5.432], [7.423, 9.53, 15.576], [1.825, 1.175, 6.287], [6.181, 8.923, 11.615], [1.164, 7.209, 6.498], [4.845, 2.131, 5.982], [5.746, 4.946, 5.747], [6.415, 3.578, 9.649], [4.816, 5.17, 10.929], [1.703, 10.051, 6.292], [1.077, 1.228, 10.341], [1.136, 7.137, 12.374], [8.529, 5.587, 11.506], [5.402, 2.738, 11.997], [5.318, 7.782, 7.62], [0.31, 5.913, 7.072], [3.46, 8.271, 5.946], [2.478, 4.571, 12.012], [8.858, 8.914, 8.771], [5.643, 9.071, 8.554], [2.581, 8.864, 10.836], [2.117, 8.838, 8.371], [7.311, 4.863, 5.282], [4.976, 3.59, 5.23], [1.847, 2.175, 7.575], [2.095, 8.552, 6.772], [9.426, 7.501, 9.352], [9.246, 10.018, 12.12], [8.305, 1.873, 12.746], [9.296, 1.217, 6.113], [9.619, 4.573, 10.958], [3.1, 3.942, 9.394], [4.357, 10.012, 8.872], [9.771, 6.56, 8.097], [8.403, 6.812, 10.43], [6.4, 3.652, 8.063], [5.002, 7.804, 6.02], [8.697, 2.614, 5.536], [0.276, 7.822, 10.129], [8.28, 0.032, 5.563], [8.257, 0.846, 10.081], [2.332, 4.367, 15.308], [2.533, 6.384, 10.17], [9.183, 0.006, 9.046], [2.238, 9.567, 14.738], [4.408, 5.932, 14.15], [6.719, 10.214, 5.967], [3.318, 1.574, 5.709], [5.481, 2.404, 7.492], [0.181, 0.099, 9.654], [8.16, 0.625, 11.694], [8.514, 4.124, 6.094], [2.562, 0.754, 9.941], [6.064, 8.851, 5.343], [5.9, 3.965, 11.131], [8.938, 5.919, 13.077], [1.253, 4.799, 7.804], [1.649, 7.535, 10.906], [6.26, 2.759, 21.651], [0.63, 8.036, 17.032], [7.725, 2.757, 23.044], [10.405, 3.206, 13.88], [9.718, 4.572, 19.784], [1.007, 6.26, 21.654], [1.007, 9.764, 21.651], [1.01, 2.762, 21.66], [8.983, 9.772, 21.453], [3.771, 8.013, 23.41], [7.846, 0.817, 19.517], [4.688, 10.401, 17.476], [1.771, 9.707, 16.306], [6.577, 4.505, 23.473], [3.734, 9.774, 21.454], [3.832, 1.271, 16.276], [3.179, 8.243, 14.59], [3.769, 4.511, 23.42], [5.147, 8.008, 21.944], [7.73, 6.256, 23.042], [4.753, 9.086, 12.369], [1.332, 8.012, 23.463], [8.985, 2.76, 21.461], [5.141, 1.01, 21.943], [8.105, 6.026, 16.292], [0.142, 1.395, 15.72], [7.402, 10.241, 17.034], [10.391, 1.012, 21.946], [10.396, 2.779, 17.784], [0.774, 0.826, 17.743], [8.889, 9.607, 19.382], [6.582, 8.007, 23.469], [8.863, 6.494, 19.401], [3.898, 9.872, 19.33], [7.73, 9.761, 23.04], [9.138, 2.674, 19.349], [10.329, 1.02, 19.7], [10.215, 7.967, 19.836], [2.479, 6.26, 23.04], [6.257, 9.759, 21.654], [2.478, 2.761, 23.048], [9.017, 4.511, 23.417], [6.072, 9.99, 14.741], [1.325, 1.009, 23.472], [0.975, 9.645, 13.74], [6.713, 4.705, 15.34], [4.58, 8.033, 19.676], [5.088, 4.611, 19.804], [9.016, 1.009, 23.418], [7.446, 2.877, 18.269], [10.07, 9.676, 17.718], [4.519, 4.41, 15.342], [6.574, 1.01, 23.469], [7.676, 8.094, 19.355], [3.767, 1.012, 23.416], [1.329, 4.513, 23.475], [10.394, 8.012, 21.941], [6.378, 1.042, 18.214], [0.585, 3.32, 15.894], [10.393, 4.509, 21.949], [9.361, 4.569, 15.724], [8.984, 6.262, 21.457], [9.021, 8.013, 23.41], [3.737, 6.257, 21.457], [2.478, 9.764, 23.038], [3.734, 2.764, 21.462], [5.142, 4.506, 21.948], [2.237, 2.136, 16.886], [6.258, 6.255, 21.658], [5.933, 4.214, 18.164], [7.386, 5.618, 18.068], [3.222, 0.361, 14.502], [4.534, 5.249, 17.154], [3.534, 6.239, 19.17], [7.174, 4.704, 11.888], [5.343, 7.914, 14.117], [0.628, 3.627, 11.949], [2.17, 10.488, 18.842], [4.657, 2.458, 14.796], [2.055, 7.104, 17.871], [5.146, 0.851, 19.805], [7.264, 7.824, 15.579], [0.833, 1.491, 11.902], [5.146, 2.51, 17.304], [0.392, 7.326, 15.169], [8.795, 9.793, 14.761], [9.539, 6.811, 17.47], [9.65, 8.156, 13.365], [4.98, 0.908, 13.155], [10.169, 0.846, 13.76], [8.277, 3.924, 13.895], [2.15, 6.299, 14.146]]}, "run_times": ["melt and quench of 2 cells with the learned potential PET-MAD, 64 runs (164 atoms): 2,868 to 4,470 s each on 4 vCPUs (AMD EPYC, Intel Xeon).", "r²SCAN relaxation in VASP, 128 runs (164 atoms): 917 to 5,126 s each on 16 vCPUs (AMD EPYC, Intel Xeon).", "HSE06 single point in VASP, 4 runs (164 atoms): 1,371 to 2,022 s each on 16 vCPUs (AMD EPYC, Intel Xeon)."]}